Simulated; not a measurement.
{"formula": "Zn2SnSe4", "space_group": "I-42m", "property": "surface energy and band edges", "of": {"face": "(1 0 1)", "termination": "Se, with Zn at 0.72 Å beneath it as cut"}, "method": {"name": "r²SCAN+rVV10 on a slab, with HSE06 for the band edges that are marked so", "program": "dft", "known_error": "In our tests on ten faces, ionisation energies were on average 0.4 eV off in HSE06 and 0.8 in r²SCAN, and up to 1.1 and 1.7 too low (MgO), and seven faces' affinities 0.3 and 0.4 eV off on average, and up to 0.9 and 1.2; the surface energy is untested."}, "notes": ["The cut breaks 5.7 Zn–Se (2.45 Å) bonds per nm², for the two new faces together.", "The slab is bare and stoichiometric. A learned potential (PET-OMat) chose its cut and starting positions, from which r²SCAN+rVV10 relaxed it, with its middle held. A reconstruction may have been missed.", "The remaining notes are on the crystal's structure and ground state.", "The gap in r²SCAN+rVV10 is typically 20 to 30% too narrow, by our tests.", "With spin–orbit coupling a gap in r²SCAN+rVV10 is usually too narrow, so it needn't be nearer the real one than the gap without."], "structure": {"cell": {"a": 5.627, "c": 11.143}, "sites": [["Zn", "4d", 0, 0.5, 0.25], ["Sn", "2a", 0, 0, 0], ["Se", "8i", 0.229, 0.229, 0.378]], "relaxed_in": "r²SCAN+rVV10", "starting_structure": "a calculated one, made by putting other elements into a structure from the Materials Project or the Crystallography Open Database and relaxing it with the learned potential PET-OMat", "slab": {"atoms": 28, "thickness_A": 20.1, "surface_cell": {"a": 5.63, "b": 6.85, "gamma": 114.3}}}, "values": {"surface_energy_J_per_m2": 0.45, "ionisation_energy_eV": 6.06, "electron_affinity_eV": 4.63, "ionisation_energy_hse06_eV": 6.35, "electron_affinity_hse06_eV": 4.4, "gap_at_face_eV": 1.43, "tensile_surface_stress_averaged_over_directions_N_per_m": -0.1, "outer_atoms_move_out_from_slab_middle_A": {"Se": 0.09}}, "ground_state": {"method": "r²SCAN+rVV10", "program": "dft", "energy_above_hull_meV_per_atom": 25, "magnetic_order": "none"}, "notes_on_the_results": {"notes": ["The values leave out spin–orbit coupling, which takes the crystal's gap from 1.43 to 1.33 eV, and can move both band edges."]}, "run_times": {"this_property": ["The learned potential PET-OMat, first guess at the structure, which DFT may not use (7 atoms): 15 s on 4 vCPUs (AMD EPYC).", "The learned potential PET-OMat, screening and relaxations of candidate slabs, 3 runs (at most 128 atoms): from 59 s (1 face) to 6.6 min (13 faces) on 16 vCPUs, summing to 9.1 min.", "r²SCAN+rVV10 relaxation in a fixed cell, 6 runs (cell with vacuum): from 13 s (21 atoms, 9 k-points, 4 steps) to 45 s (42 atoms, 6 k-points, 6 steps) on 16 vCPUs, summing to 2.6 min.", "r²SCAN+rVV10 single point, 6 runs (cell with vacuum): from 10 s (21 atoms, 16 k-points) to 27 s (56 atoms, 8 k-points) on 16 vCPUs (AMD EPYC), summing to 1.8 min.", "r²SCAN+rVV10 single point, 6 runs: from 25 s (7 atoms, 80 k-points) to 93 s (28 atoms, 8 k-points, cell with vacuum) on 4 vCPUs (Intel Xeon), summing to 4.7 min.", "r²SCAN+rVV10 single point with band energies, 3 runs (cell with vacuum): from 63 s (56 atoms, 8 k-points, bands at 18 k-points) to 2.1 min (42 atoms, 8 k-points, bands at 18 k-points) on 16 vCPUs, summing to 4.3 min.", "r²SCAN+rVV10 single point with band energies, 2 runs (7 atoms, bands at 1 k-point): 6 s (75 k-points) and 7 s (5×5×5 k-mesh) on 4 vCPUs (Intel Xeon).", "HSE06 single point with band energies (7 atoms, 5×5×5 k-mesh, bands at 2 k-points): 19 s on 16 vCPUs (AMD EPYC).", "HSE06 single point, 3 runs (cell with vacuum): from 44 s (21 atoms, 9 k-points) to 1.8 min (42 atoms, 6 k-points) on 16 vCPUs (AMD EPYC), summing to 3.8 min.", "Together these used 6.2 vCPU-hours.", "These runs were for 3 cuts of its faces together."]}}